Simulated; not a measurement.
{"formula": "Ti2NiRh", "space_group": "P4/mmm", "property": "magnetic moments under pressure", "method": {"name": "r²SCAN, from cells of slightly less and more volume with the shape and atoms relaxed, at 0 K", "program": "dft", "known_error": "In our tests of r²SCAN on three strongly magnetic metals, the net moment's fall with pressure was within 12% of the measured one in two of them, but three times too small in YFe₂, and in 29 crystals whose d ln m/d ln V was 1 or more, another meta-GGA found no magnetic order in half, and typically differed by a factor of two in the rest."}, "caution": "Some of these results are doubtful; see the notes after them.", "structure": {"cell": {"a": 2.987, "c": 6.292}, "sites": [["Ti", "2g", 0, 0, 0.2382], ["Ni", "1c", 0.5, 0.5, 0], ["Rh", "1d", 0.5, 0.5, 0.5]], "relaxed_in": "r²SCAN", "starting_structure": "a calculated one from the Alexandria database"}, "values": {"log_moment_slope_with_log_volume": null, "hydrostatic_bulk_modulus_GPa": 183}, "ground_state": {"method": "r²SCAN", "program": "dft", "energy_above_hull_meV_per_atom": 58, "magnetic_order": "antiferromagnetic", "kind_of_order_is_decided_in_this_method": false}, "notes_on_the_results": {"notes": ["With 2% less and more volume (steps of 0.02 in ln V), and the shape and atoms relaxed, in the same magnetic order, the pressure changes by +3.79 and −3.55 GPa, which is a bulk modulus of 183 GPa. Each 1% of volume changes a by 0.39% and c by 0.21%.", "The integral of the spin density's size, which is 0.16 μB per atom, changes by −39.24% when squeezed and by +19.00% when stretched. Those make no single slope, as where the spin state changes. The squeezed side alone gives a d ln m/d ln V of 19.62 and the stretched side 9.50, and neither counts as a result.", "The remaining notes are on the crystal's structure and ground state.", "The magnetic order is undecided, since the lowest states are too close to rank with confidence. Only some starts reach its moments, and DFT often gives such a metal moments that the real one lacks, so this one's may not be real."]}, "run_times": {"this_property": ["r²SCAN relaxation in a fixed cell, 8 runs (8 atoms, 810 k-points, spin-polarised): from 13 s (2 steps) to 38 s (3 steps) on 16 vCPUs, summing to 3.3 min."]}}